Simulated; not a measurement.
{"material": "amorphous Si₆₈B₃₂ oxynitride with 50% N", "nominal_atomic_percent": {"B": 12.94, "N": 29.77, "O": 29.77, "Si": 27.51}, "how_its_cells_were_made": "The learned potential PET-MAD-S 1.6 cooled 6 melts of about 100 atoms (starting temperature 3900 to 4400 K) at 110 to 120 K/ps, with its pressure corrected to DFT's, to 45% of their starting temperature, and then to 300 K in a few ps. VASP, in r²SCAN+rVV10 without spin, then relaxed each glass's atoms and volume at 0 K. Springs kept the hot anions from pairing. So fast a quench leaves more disorder than a real glass has, and the composition may really crystallise or unmix.", "caution": "Some of these results are doubtful; see the notes after them.", "cell": "Number 4 of 6. One cell's values scatter about the glass's.", "atoms_in_the_cell": {"B": 13, "N": 31, "O": 31, "Si": 29}, "structure": {"method": "A learned potential's quench, last relaxed in r²SCAN+rVV10 by our DFT code.", "cubic_cell_side_angstrom": 10.914, "positions_angstrom": {"B": [[5.63, 8.09, 6.06], [0.63, 3.42, 4.01], [6.96, 10.14, 9.93], [0.18, 9.3, 9.23], [2.6, 7.52, 4.69], [1.52, 1.85, 10.9], [2.62, 6.48, 0.6], [4.67, 8.91, 10.11], [7.09, 2.06, 5.82], [10.64, 10.64, 7.01], [3.38, 3.0, 0.74], [6.37, 7.1, 3.72], [9.01, 6.57, 5.51]], "N": [[6.73, 6.95, 2.47], [8.77, 5.34, 9.33], [9.21, 7.92, 5.82], [2.87, 9.84, 2.41], [4.05, 2.86, 2.01], [4.03, 3.11, 4.88], [0.4, 4.72, 3.39], [8.9, 5.29, 5.46], [10.74, 6.54, 7.72], [9.43, 6.46, 1.89], [2.02, 3.15, 0.36], [0.29, 1.95, 10.08], [5.82, 9.62, 9.74], [6.04, 7.28, 4.98], [4.78, 5.08, 6.89], [7.4, 4.76, 0.81], [8.48, 2.27, 5.67], [10.37, 3.85, 0.95], [8.95, 9.16, 1.2], [2.71, 6.64, 8.29], [10.59, 2.89, 4.88], [1.83, 7.28, 3.52], [4.28, 2.49, 10.6], [4.24, 4.8, 9.38], [10.03, 10.66, 5.66], [8.61, 3.9, 3.12], [0.68, 5.33, 9.72], [0.02, 1.16, 7.28], [1.66, 5.67, 1.25], [2.87, 0.4, 4.86], [10.74, 9.43, 7.79]], "O": [[3.29, 5.12, 3.29], [5.19, 10.19, 3.92], [10.64, 10.17, 10.16], [6.18, 9.34, 6.24], [6.68, 2.32, 1.57], [8.56, 2.71, 10.23], [8.11, 10.73, 10.08], [2.72, 6.5, 5.61], [5.92, 4.24, 3.22], [3.12, 7.54, 1.25], [0.88, 8.18, 9.61], [0.61, 8.38, 1.48], [6.5, 6.4, 8.49], [4.79, 0.38, 1.24], [10.53, 3.63, 7.96], [4.65, 7.54, 9.96], [1.75, 2.7, 3.68], [7.82, 9.93, 4.29], [7.56, 7.25, 10.78], [8.61, 7.99, 8.48], [6.41, 0.9, 5.61], [3.24, 8.71, 4.86], [6.41, 3.21, 6.08], [2.14, 0.7, 0.4], [10.07, 8.76, 3.54], [3.55, 9.57, 10.61], [4.49, 2.62, 7.71], [6.63, 3.86, 9.04], [2.17, 2.78, 8.51], [9.59, 0.97, 1.0], [4.68, 7.74, 6.97]], "Si": [[10.29, 5.1, 8.6], [9.26, 9.37, 4.79], [7.83, 4.14, 10.13], [3.69, 6.47, 6.9], [7.15, 3.78, 2.22], [0.92, 4.48, 0.27], [10.0, 8.15, 2.02], [3.7, 3.11, 9.06], [9.85, 7.98, 7.42], [9.03, 3.72, 4.85], [3.58, 6.34, 9.77], [9.9, 4.81, 2.34], [2.88, 1.93, 4.5], [9.37, 10.44, 0.23], [4.34, 3.9, 3.34], [1.78, 5.65, 2.96], [7.77, 6.44, 1.26], [10.02, 1.51, 5.79], [0.55, 2.34, 8.43], [6.41, 10.32, 4.98], [3.33, 10.6, 0.92], [4.84, 3.46, 6.34], [2.05, 8.35, 2.2], [5.18, 1.93, 1.07], [3.55, 10.08, 4.02], [9.89, 2.36, 0.18], [7.87, 6.8, 9.26], [5.67, 5.03, 8.42], [1.13, 6.76, 8.83]]}}, "density": {"method": "The volume that VASP's r²SCAN+rVV10 gave after the learned potential's quench.", "known_error": "It was 4% from the measured density (root mean square) in 45 oxide glasses and dense films.", "g_per_cm3": 2.41}, "thermal_conductivity": {"method": "Calculated by the harmonic theory of Allen and Feldman, in r²SCAN+rVV10 without spin, by our plane-wave PAW DFT code. That relaxed the cell's atoms again at its volume, to 0.003 eV/Å, and found its force constants by perturbation theory, at 500 eV and Γ. They were interpolated to 4×4×4 wavevectors. The long-ranged forces of the Born charges are left out in this cell, where the filled and empty levels at that k-point, which may be a defect's, lie within 0.5 eV, and the levels there are smeared by 0.05 eV. A mode's diffusivity sums its couplings to the others by the heat flux, and we gave that sum's delta function a Gaussian's standard deviation of 1.7 meV, which is four spacings of the lower half of the modes. The modes have Bose–Einstein statistics, and the structure is frozen at every temperature. Anharmonicity, the long free paths of sound waves, any electrons' heat and a film's interfaces are left out.", "known_error": "It usually reads low, and it failed its check on films. For about 55 bulk oxide glasses at room temperature, it gave a median 0.8 of the measured value, and 0.65 to 1.1 for eight in ten. About a quarter of those were measured as diffusivities, which we multiplied by our own heat capacities. For 19 oxide and nitride films the median was 0.8 too, but that range was 0.5 to 1.6, and it predicted the changes between one laboratory's films no better than assuming none. In–Zn and In–Ga–Zn oxides read 0.45 to 0.75, and no oxide of Hf or Zr could be checked. Other temperatures are nearly unchecked, and the cold values can be much lower still, as Si₃N₄'s was at 100 K.", "at_300_k_w_per_m_k": 0.938, "along_x_y_and_z_at_300_k_w_per_m_k": [0.908, 1.06, 0.848], "by_temperature_w_per_m_k": {"100 K": 0.397, "150 K": 0.601, "200 K": 0.75, "250 K": 0.859, "300 K": 0.938, "400 K": 1.04, "500 K": 1.1, "600 K": 1.14}}, "notes_on_the_results": {"caution": ["In this cell, as last relaxed in r²SCAN+rVV10 by our DFT code, boron has only two neighbours within 2 Å at 3 of 13 sites. The learned potential's fast quench often leaves such atoms, which a real glass needn't have. In r²SCAN+rVV10, cells with them typically have a harmonic mode at 1,800 to 2,100 cm⁻¹, which cells without them lack."]}, "run_times": ["r²SCAN+rVV10 relaxation, perturbation theory and Allen–Feldman sums in our DFT code (104 atoms): 427 s on 16 vCPUs (AMD EPYC)."]}